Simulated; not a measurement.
{"formula": "MgNi3(P2O7)2", "space_group": "P2_1/c", "property": "magnetic ground state among collinear orders", "method": {"name": "r²SCAN+U (U = 2.4 eV on Ni)", "program": "dft", "known_error": "On oxides and halides with a U in our tests, it told rightly whether a magnet has a net moment or is an antiferromagnet in 158 of 184, missed measured ordered moments by 0.3 μB on average, and gave an order to 10 of 11 that really have none. Its competing phases and elements may have used any of our builds. Put on one zero, their energies agreed within 0.13 meV per atom in nine of ten, but about one magnetic run in fifty ended in another state."}, "notes": ["The moments are spins alone, and a site's is that within a sphere whose radius is about 0.4 of its atom's shortest bond.", "A label such as Ni1 counts that element's sites, in the structure's order.", "In our tests on oxides of divalent Mn or Ni, the gap in r²SCAN with a U was mostly too narrow, by up to 1.8 eV."], "caution": "Some of these results are doubtful; see the notes after them.", "values": {"magnetic_order": "antiferromagnetic", "kind_of_order_is_decided_in_this_method": true, "net_moment_μB_per_formula_unit": 0.0, "site_moments_μB": {"Ni1": [1.72, -1.72], "Ni2": [1.73, -1.73], "O4": [0.05, -0.05], "O6": [0.06, -0.06], "O7": [0.05, -0.05]}, "list_of_orders": [{"order": "the ground state's order (spins opposed in none of the Ni1–Ni2 pairs at 2.98 Å, all at 4.70 Å, all of the Ni2–Ni2 pairs at 5.08 Å and none at 5.12 Å)", "energy_meV_per_magnetic_atom": -2.2}, {"order": "spins opposed in none of the Ni1–Ni2 pairs at 2.98 Å, none at 4.70 Å, none of the Ni2–Ni2 pairs at 5.08 Å and all at 5.12 Å", "energy_meV_per_magnetic_atom": -1.9}, {"order": "spins opposed in none of the Ni1–Ni2 pairs at 2.98 Å, all at 4.70 Å, all of the Ni2–Ni2 pairs at 5.08 Å and all at 5.12 Å", "energy_meV_per_magnetic_atom": -1.1}, {"order": "parallel spins", "energy_meV_per_magnetic_atom": 0}, {"order": "spins opposed in all of the Ni1–Ni2 pairs at 2.98 Å, all at 4.70 Å, none of the Ni2–Ni2 pairs at 5.08 Å and none at 5.12 Å", "energy_meV_per_magnetic_atom": 0.1}]}, "structure": {"cell": {"a": 7.181, "b": 7.33, "c": 9.533, "beta": 113.33}, "sites": [["Mg", "2a", 0, 0, 0], ["Ni", "2b", 0.5, 0, 0], ["Ni", "4e", 0.3191, 0.1295, 0.4798], ["P", "4e", 0.086, 0.0914, 0.6981], ["P", "4e", 0.3655, 0.7029, 0.1855], ["O", "4e", 0.1213, 0.2366, 0.5979], ["O", "4e", 0.1281, 0.5489, 0.8238], ["O", "4e", 0.1597, 0.5989, 0.1565], ["O", "4e", 0.218, 0.1235, 0.8698], ["O", "4e", 0.3026, 0.618, 0.5992], ["O", "4e", 0.4767, 0.5815, 0.1148], ["O", "4e", 0.4717, 0.7123, 0.3587]], "relaxed_in": "r²SCAN+U (U = 2.4 eV on Ni)", "starting_structure": "a calculated one from the Materials Project"}, "ground_state": {"method": "r²SCAN+U", "program": "dft", "energy_above_hull_meV_per_atom": 40}, "notes_on_the_results": {"notes": ["By their coarse meshes of k-points, the list's energies can be several meV off.", "Spins are parallel out to 3.12 Å, and opposed in all of the Ni1–Ni2 pairs at 4.70 Å and in none at 4.78 Å. The spins form alternating (001) layers, 4.4 Å apart.", "This is the lowest state found from 19 collinear starts. The list's distances and energies, per Ni, are from rougher runs with fewer k-points, on the structure relaxed from parallel spins. With the full k-points, and relaxed only where that promised a gain, this state lies 2.2 meV per Ni below parallel spins. Relaxing this order promised next to no gain, so its structure is the one to which the parallel start relaxed. The list leaves out further states, from −0.5 up."]}}